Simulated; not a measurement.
{"formula": "Bi2O2(SeO4)", "space_group": "Ccce", "property": "point defect", "of": {"defect": "interstitial H"}, "method": {"name": "r²SCAN supercell at one k-point, searched from several starting structures in PBEsol, corrected for its size, and set against HSE06's band edges", "program": "VASP 6.6.1, with our DFT code for the band edges and the permittivity, and pydefect 0.10.1 for the correction", "known_error": "Hydrogen's levels were 0.07 eV from measured ones on average in eight semiconductors, though in wide gaps it came out deep where a shallow state is also seen; formation energies were 0.5 eV off for Schottky and Frenkel pairs, nearly all in halides, and a like calculation of neutral oxygen vacancies was 0.8 eV off."}, "notes": ["Charges from +1 to −1 were calculated, in a supercell of 72 atoms whose images lie 10.0 Å apart. There, at one mean-value k-point, away from Γ, VASP relaxed twelve defect structures with PBEsol, and then, with r²SCAN, the best at each charge that the defect held. A relaxation stops, often at its first step in the second functional, once it is predicted to gain under 4 meV more in the first or 8 meV in the second, and that gain is counted. One that runs out of steps may have up to 50 meV left. The size correction (after Kumagai and Oba) uses a static permittivity of 23 to 63 by axis.", "Only its likeliest places were calculated, so a lower one may have been missed. Only the nearest neighbours are listed, so longer bonds may be left out. In such a compound of Bi, HSE06's gap may be too wide as well as too narrow, and the levels' depths err with it. The edges' error also passes into the formation energies of charged states, and of those with a shallow or localised carrier.", "The remaining notes are on the crystal's structure and ground state.", "With spin–orbit coupling a gap in r²SCAN is usually too narrow, so it needn't be nearer the real one than the gap without."], "structure": {"origin_choice": 2, "cell": {"a": 5.727, "b": 15.221, "c": 5.746}, "sites": [["Bi", "8f", 0, 0.5788, 0.25], ["Se", "4a", 0, 0.25, 0.25], ["O", "8h", 0.25, 0, 0.0116], ["O", "16i", 0.1569, 0.1803, 0.4063]], "relaxed_in": "r²SCAN", "starting_structure": "a guess, made by putting other elements into another crystal's structure, and relaxing or resizing it with learned potentials"}, "values": {"host_band_gap_eV": 3.53, "stable_charges": [1, -1], "transition_levels": [{"charges": "+1/-1", "above_valence_band_eV": 2.32, "below_conduction_band_eV": 1.21}], "formation_energy_with_fermi_level_at_valence_band_top_eV": {"+1": -1.0, "-1": 3.63}, "formation_energy_with_fermi_level_in_mid_gap_eV": 0.76, "growth_for_these_energies": {"chemical_potentials_from_elements_at_0_K_eV": {"H": -1.43}, "in_equilibrium_with": ["the phases into which the crystal would decompose, in its place", "solid Bi₁₄O₁₆(SeO₄)₅ (structure by analogy)", "solid Bi₂O(SeO₄)₂ (structure by analogy)", "solid H₂O from the Materials Project", "solid Bi₂O₂(SeO₃) from the Materials Project"]}}, "ground_state": {"method": "r²SCAN", "program": "our DFT code", "energy_above_hull_meV_per_atom": 9, "magnetic_order": "none"}, "notes_on_the_results": {"notes": ["Aligned by the mean electrostatic potential, HSE06's valence-band top lies 0.53 eV below r²SCAN's, and its conduction-band bottom 0.29 eV above r²SCAN's, whose gap is 2.70 eV with the supercell's settings. These values leave out spin–orbit coupling, which narrows the ground state's gap by 0.48 eV. Unless it is said below, a deep level stays put while those edges move, so its depth changes by that edge's shift.", "The level (+1/−1) takes more than one electron at once (negative U), and there the charge 0 lies 0.25 eV higher with its electron self-trapped (and its self-interaction taken out).", "At a charge of +1, it has 2 O at 1.17 to 1.20 Å. At a charge of −1, it has 1 O at 1.03 Å.", "By these energies the crystal can't form from O₂ at 1000 K and 1 bar (−1.10 eV for O), so, of the growths that its competing phases allow, the one that needs the least of that gas is taken, whether or not it is the best. These energies put the crystal 9 meV per atom above its competing phases of other formulas, which is within the functional's error, so it is taken as level with them, which narrows the chemical potentials' range or fixes them. From H₂ gas at 1000 K and 1 bar, whatever else that would form, H⁺ costs −1.72 eV with the Fermi level at the valence-band top.", "The following capture's numbers are only for information, and aren't settled, since one of its two states is never stable. At a charge of 0 the defect can capture a hole from the valence-band top, which frees 2.57 eV. The atoms then move, by 4.4 amu^½ Å in mass-weighted distance, and give 1.57 eV to phonons, so the emission peaks at 1.00 eV. Of that relaxation, 0.29 eV is the correction for the cell's size, mostly for the ions' polarisation beyond it. The motion and its forces are only those within the cell. By the forces that set off that motion, the phonons' mean energy is 48 meV, and so the Huang–Rhys factor is 32. That makes the band 0.65 eV wide at half its height in the cold, and 0.76 eV at 300 K. The two states' parabolas cross 0.16 eV up, which is the classical barrier to capture without light. Any error in HSE06's gap passes into these energies. This capture is at the level (+1/0), 2.57 eV above the valence-band top and 0.96 eV below the conduction-band bottom. That isn't among the levels above, since the state at a charge of 0 misses being stable by 0.25 eV where it comes nearest. In that state the electron traps itself. 26% of its orbital is on one O, with 21% on one Se and 26% in all on two more O nearby. The first O's bond to Se, of 1.65 Å, lengthens by 0.28 Å, and its 2 bonds to Bi, of 2.63 Å, shorten by between 0.24 and 0.30 Å. At another O, the angle between its two bonds closes from 126° to 117°. Another bond of 1.20 Å, between one H and one O, lengthens by 0.16 Å.", "In r²SCAN the lowest state at a charge of −1 came from the proton's own structure, and lies 2.17 eV below the best from the other starting structures.", "With the Fermi level at the valence-band top, the formation energy is 1.56 eV at a charge of 0. By these runs that charge is never stable.", "Steam and hydrogen's other gaseous compounds are counted only as solids at 0 K, so in a crystal that hydrogen reduces easily the true formation energy is higher. With the Fermi level less than 1.00 eV above the valence-band top its energy is below zero, so it would form until it had pushed the Fermi level back.", "The remaining notes are on the crystal's structure and ground state.", "Without spin–orbit coupling, a wide gap in r²SCAN of an oxide of Bi is typically within about 10% of the measured edge of absorption."]}, "run_times": {"this_property": ["Our DFT code, r²SCAN single point, 2 runs (18 atoms): 10 s (36 k-points) and 22 s (160 k-points) on 4 vCPUs (AMD EPYC).", "Our DFT code, HSE06 single point with band energies (18 atoms, 36 k-points, bands at 3 k-points): 70 s on 16 vCPUs (AMD EPYC).", "Our DFT code, r²SCAN single point with band energies (18 atoms, 72 k-points, bands at 4 k-points): 17 s on 4 vCPUs (AMD EPYC).", "Our DFT code, r²SCAN DFPT Γ-point phonons, permittivity and Born charges with their ground state (18 atoms, 75 k-points, further k-points of its own for the field's response): 56 s on 16 vCPUs (AMD EPYC).", "pydefect, finite-size charge corrections, 16 runs: 2 to 3 s each on 4 vCPUs (AMD EPYC), summing to 35 s.", "Its runs, timed or not, include those on the perfect crystal, and any on an element, but not those behind its hull of competing phases."]}}